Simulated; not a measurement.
{"formula": "K3BaPu2O9", "space_group": "Cm", "property": "band gap", "method": {"name": "HSE06, without phonons or spin–orbit coupling", "program": "dft", "known_error": "We have no test on such magnets, and in our tests on four magnetic dioxides of actinides HSE06 missed the measured gap by 0.3 eV on average."}, "notes": ["The least direct gap is taken within one spin.", "Spin–orbit coupling, which is left out, splits a partly filled f shell, and may change this gap markedly.", "Coordinates of k are in the reciprocal axes of the conventional cell.", "The remaining notes are on the crystal's structure and ground state.", "A partly filled 5f shell has several states in r²SCAN, and a calculation can end in one that is up to 0.1 eV per atom above the lowest, with another gap and another ranking of the magnetic orders. An order of the 5f electrons can distort a crystal far more here than it really does: in our tests it strained a cubic one by 3.5%.", "r²SCAN puts the filled 5f levels of plutonium too high and the empty ones too low, so the real gap may be much wider than r²SCAN's, as it was by 1.5 to 2 eV in our tests of three dioxides.", "r²SCAN can choose the wrong magnetic order, or give one to a crystal that really has none."], "caution": "The crystal's structure or ground state is in some doubt; see the notes after the results.", "structure": {"cell": {"a": 10.716, "b": 6.165, "c": 7.753, "beta": 90.72}, "sites": [["K", "2a", 0, 0, 0], ["K", "2a", 0.3249, 0, 0.3284], ["K", "2a", 0.6591, 0, 0.6787], ["Ba", "2a", 0.9954, 0, 0.5035], ["Pu", "2a", 0.335, 0, 0.8502], ["Pu", "2a", 0.6655, 0, 0.1496], ["O", "2a", 0.2098, 0, 0.672], ["O", "2a", 0.4746, 0, 0.0373], ["O", "2a", 0.8315, 0, 0.2611], ["O", "4b", 0.1115, 0.2797, 0.3084], ["O", "4b", 0.223, 0.2645, 0.9859], ["O", "4b", 0.4302, 0.227, 0.7269]], "relaxed_in": "r²SCAN", "starting_structure": "a calculated one from the Alexandria database"}, "values": {"band_gap_eV": 2.48, "gap_type": "between opposite spins", "valence_top_at": "zone-boundary point k = (1, 0, −0.5)", "conduction_bottom_at": "zone-boundary point k = (1, 0, 0)", "least_direct_gap_eV": 2.58, "least_direct_gap_at": "zone-boundary point k = (0, 0, 0.5)", "band_gap_with_spin_orbit_eV": null}, "ground_state": {"method": "r²SCAN", "program": "dft", "energy_above_hull_meV_per_atom": 77, "band_gap_eV": 0.63, "band_gap_with_spin_orbit_eV": 0.5, "magnetic_order": "ferrimagnetic", "kind_of_order_is_decided_in_this_method": false}, "notes_on_the_results": {"notes": ["The valence top is in the majority spin, and the conduction bottom in the other.", "HSE06 with spin–orbit coupling isn't set up here for magnets. The change that the coupling makes in r²SCAN would leave a gap of 2.34 eV, but what it does to this partly filled shell there needn't hold in HSE06.", "The remaining notes are on the crystal's structure and ground state.", "The crystal's relaxation moved far from the starting structure.", "The crystal's relaxation began in space group P-3m1 with 15 atoms in the primitive cell, and didn't keep that symmetry.", "The ground state's moments on plutonium are the spins alone, without the orbital moments that spin–orbit coupling brings. The real moments on plutonium, and their order, may be quite different, or they may vanish.", "The magnetic order is undecided, since the lowest states are too close to rank with confidence."]}, "run_times": {"this_property": ["HSE06 single point with band energies (15 atoms, 36 k-points, bands at 4 k-points, spin-polarised): 6.5 min on 16 vCPUs (Intel Xeon).", "PBEsol+U single point, 2 runs (15 atoms, 16 k-points, spin-polarised): 19 to 21 s each on 4 vCPUs (Intel Xeon).", "PBEsol+U search for the lowest filling of the orbitals (15 atoms, 16 k-points, spin-polarised, light settings): 46 s on 4 vCPUs (Intel Xeon).", "HSE06 single point (15 atoms, 36 k-points, spin-polarised): 6.0 min on 16 vCPUs (Intel Xeon).", "Together these used 3.4 vCPU-hours."]}}